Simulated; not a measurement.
{"formula": "Sr4MnN4", "space_group": "P-1", "property": "electric field gradients and quadrupole couplings", "method": {"name": "r²SCAN", "program": "dft", "known_error": "In our tests on 74 crystals, none a known magnet or with a U, 83 quadrupole couplings lay typically 10% from the measured ones, but small ones can be far off, and in four salts with nearly degenerate d orbitals Fe's Mössbauer splittings were mostly 1.6 to 3 times too large."}, "notes": ["The gradients are for atoms at rest. Vzz is the tensor's principal value of largest size. A coupling is the size of eQVzz/h, for the isotope's tabulated quadrupole moment Q (Stone, IAEA, INDC(NDS)-0833, 2021). A site's number counts its element's sites in the structure's order.", "The gradients are those of the magnetic state, whose order, uneven filling of the orbitals or slight distortion can give a site a gradient or an asymmetry that the structure's symmetry forbids. Where it makes a site's atoms differ, the largest is given. An NQR line leaves out the hyperfine field of that order, which would split it.", "The remaining notes are on the crystal's structure and ground state.", "r²SCAN can choose the wrong magnetic order, or give one to a crystal that really has none."], "caution": "Some of these results are doubtful; see the notes after them.", "structure": {"cell": {"a": 6.16, "b": 6.501, "c": 9.274, "alpha": 108.36, "beta": 100, "gamma": 93.36}, "sites": [["Sr", "2i", 0.2333, 0.4786, 0.3633], ["Sr", "2i", 0.268, 0.3365, 0.8735], ["Sr", "2i", 0.2617, 0.9675, 0.0871], ["Sr", "2i", 0.2406, 0.0662, 0.4834], ["Mn", "2i", 0.2879, 0.7222, 0.7305], ["N", "2i", 0.0702, 0.8902, 0.7778], ["N", "2i", 0.1853, 0.4414, 0.6299], ["N", "2i", 0.4663, 0.7172, 0.9018], ["N", "2i", 0.4567, 0.8251, 0.6216]], "relaxed_in": "r²SCAN", "starting_structure": "a calculated one from the Materials Project"}, "values": {"sites": {"Sr1": {"Vzz_1e21_V_per_m2": 4.29, "asymmetry": 0.55, "isotope": "87Sr", "quadrupole_coupling_size_MHz": 31.6, "highest_NQR_line_MHz": 5.14}, "Sr2": {"Vzz_1e21_V_per_m2": 14.6, "asymmetry": 0.59, "isotope": "87Sr", "quadrupole_coupling_size_MHz": 108, "highest_NQR_line_MHz": 17.4}, "Sr3": {"Vzz_1e21_V_per_m2": -8.55, "asymmetry": 0.84, "isotope": "87Sr", "quadrupole_coupling_size_MHz": 63.1, "highest_NQR_line_MHz": 9.88}, "Sr4": {"Vzz_1e21_V_per_m2": -8.96, "asymmetry": 0.65, "isotope": "87Sr", "quadrupole_coupling_size_MHz": 66.1, "highest_NQR_line_MHz": 10.6}, "Mn": {"Vzz_1e21_V_per_m2": -1.13, "asymmetry": 0.83, "Vzz_axis": "at 58° to its shortest bond (to N)", "isotope": "55Mn", "quadrupole_coupling_size_MHz": 9.0, "highest_NQR_line_MHz": 2.45}, "N1": {"Vzz_1e21_V_per_m2": -1.37, "asymmetry": 0.76, "isotope": "14N", "quadrupole_coupling_size_MHz": 0.676, "highest_NQR_line_MHz": 0.635}, "N2": {"Vzz_1e21_V_per_m2": -2.36, "asymmetry": 0.98, "isotope": "14N", "quadrupole_coupling_size_MHz": 1.16, "highest_NQR_line_MHz": 1.16}, "N3": {"Vzz_1e21_V_per_m2": -1.85, "asymmetry": 0.87, "isotope": "14N", "quadrupole_coupling_size_MHz": 0.913, "highest_NQR_line_MHz": 0.882}, "N4": {"Vzz_1e21_V_per_m2": -1.45, "asymmetry": 0.13, "isotope": "14N", "quadrupole_coupling_size_MHz": 0.716, "highest_NQR_line_MHz": 0.56}}}, "ground_state": {"method": "r²SCAN", "program": "dft", "energy_above_hull_meV_per_atom": 78, "magnetic_order": "antiferromagnetic"}, "notes_on_the_results": {"notes": ["By Löwdin's projections, Mn's d orbitals hold 5.36 electrons, and dxy + dx²−y² − (dxz + dyz)/2 − dz² is 0.00, with z along the axis of Vzz. These counts move charge from anions to cations, so they compare only between sites with like neighbours, and to about 0.03 electron. A positive imbalance makes Vzz more positive, but uneven p orbitals, which aren't counted, often outweigh it.", "Where the asymmetry is near 1, Vzz's sign and axis say little.", "The remaining notes are on the crystal's structure and ground state.", "The crystal's relaxation moved far from the starting structure.", "Another structure of this formula, one from the Materials Project in space group Pnma, lies 32 meV per atom below the crystal.", "Without a U, the gap in r²SCAN of a compound with moments on an open d shell can be several times too narrow."]}, "run_times": {"this_property": ["r²SCAN single point with electric field gradients (36 atoms, 60 k-points, spin-polarised): 87 s on 16 vCPUs (Intel Xeon).", "r²SCAN single point (36 atoms, 60 k-points, spin-polarised): 62 s on 16 vCPUs (AMD EPYC).", "Together these used 40 vCPU-minutes."]}}